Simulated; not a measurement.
{"formula": "Y5Rh3", "space_group": "P4/ncc", "property": "relaxed structure and formation energy", "method": {"name": "r²SCAN", "program": "dft", "known_error": "On alloys and other crystals with few anions or none in our tests, it missed measured formation enthalpies by 0.05 eV per atom and volumes by 1.5% on average. Its competing phases and elements may have used any of our builds. Put on one zero, their energies agreed within 0.13 meV per atom in nine of ten, but about one magnetic run in fifty ended in another state."}, "notes": ["A learned potential took the relaxation's first steps, and DFT finished it. No distortion of lower symmetry was looked for, except any that an order of spins or orbitals brings, so the crystal may be unstable against one.", "The hull is built from a list of measured and predicted phases of these elements, in the same method. Most of those were relaxed by a learned potential and then loosely by DFT, which in a few left the potential's cell as it was.", "In our tests the cohesive energies of 22 transition metals missed by 0.4 eV per atom on average, and a compound carries its elements' errors in proportion.", "The states at the Fermi level are averaged over about 0.1 eV.", "A label such as Y1 counts that element's sites, in the structure's order.", "The formation energy is relative to hcp Y (ferromagnetic in r²SCAN, unlike the real metal; the moments lower that metal by about 40 meV per Y atom) and fcc Rh."], "caution": "Some of these results are doubtful; see the notes after them.", "structure": {"origin_choice": 2, "cell": {"a": 10.897, "c": 6.374}, "sites": [["Y", "4b", 0.75, 0.25, 0], ["Y", "16g", 0.0417, 0.1603, 0.1135], ["Rh", "4c", 0.25, 0.25, 0.3648], ["Rh", "8f", 0.0963, 0.9037, 0.25]], "relaxed_in": "r²SCAN", "before_relaxation": {"source": "a calculated one from the Alexandria database", "space_group": "P4/ncc", "origin_choice": 2, "cell": {"a": 10.954, "c": 6.378}, "sites": [["Y", "4b", 0.75, 0.25, 0], ["Y", "16g", 0.0413, 0.1611, 0.1195], ["Rh", "4c", 0.25, 0.25, 0.3726], ["Rh", "8f", 0.0958, 0.9042, 0.25]]}}, "values": {"formation_energy_eV_per_atom": -0.737, "energy_above_hull_meV_per_atom": 0, "cohesive_energy_eV_per_atom": 5.35, "band_gap_eV": 0.0, "states_at_fermi_level_per_eV_per_atom": 0.67, "unenhanced_sommerfeld_coefficient_mJ_per_K2_per_mol_of_atoms": 1.58, "density_g_per_cm3": 6.61, "volume_Å3_per_atom": 23.65, "magnetic_order": "none", "dimensions_of_bonding": 3, "is_polar": false, "nearest_neighbours_Å": {"Y–Rh": 2.85}, "neighbours": {"Y1": "4 Rh at 2.85 Å and 6 Y (2 at 3.19 and 4 at 3.40 Å)", "Y2": "5 Rh at 2.85 to 3.17 Å and 8 Y at 3.40 to 3.74 Å", "Rh1": "8 Y at 2.94 Å and 2 Rh at 3.19 Å", "Rh2": "8 Y (4 at 2.85, 2 at 2.99 and 2 at 3.17 Å)"}, "lowest_mixture_of_other_formulas": [{"formula": "Y3Rh2", "space_group": "I4/mcm", "share_of_atoms": 0.75, "formation_energy_eV_per_atom": -0.754, "structure_is_from": "the Materials Project"}, {"formula": "Y7Rh3", "space_group": "Pnma", "share_of_atoms": 0.25, "formation_energy_eV_per_atom": -0.613, "structure_is_by_analogy": true}], "energy_above_that_mixture_meV_per_atom": -18}, "notes_on_the_results": {"notes": ["Learned potentials relaxed some other structures of this formula and put them higher, and DFT didn't calculate them, so one may still be lower. The nearest is in space group P6_3/mcm, and is estimated to lie about 30 meV per atom higher.", "The relaxed crystal is itself among the listed phases, one built by analogy with a form of Y₅Ir₃.", "No lower state came from starting with parallel or opposed spins."]}, "run_times": {"relaxation_and_ground_state": ["The learned potential PET-MAD, first guess at the structure, which DFT may not use (32 atoms): 14 s on 4 vCPUs (AMD EPYC).", "r²SCAN single point, 2 runs (32 atoms): 42 s (48 k-points, light settings) and 68 s (16 k-points, spin-polarised) on 4 vCPUs (Intel Xeon).", "r²SCAN single point, 12 runs: from 11 s (32 atoms, 54 k-points, light settings) to 86 s (64 atoms, 24 k-points, spin-polarised, light settings) on 16 vCPUs, summing to 8.4 min.", "r²SCAN relaxation (32 atoms, 54 k-points, 4 steps): 24 s on 16 vCPUs (Intel Xeon).", "r²SCAN single point with band energies (32 atoms, 72 k-points, bands at 53 k-points): 25 s on 16 vCPUs (AMD EPYC).", "Together these used 2.6 vCPU-hours."]}}